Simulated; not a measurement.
{"formula": "RbBiZn2Br8", "space_group": "R-3", "property": "refractive index and optical absorption", "method": {"name": "r²SCAN+rVV10 by independent particles, moved to HSE06's gap, without excitons, local fields, phonons or spin–orbit coupling", "program": "dft", "known_error": "In our tests on 54 crystals with direct gaps over 1.2 eV, it missed the refractive index measured below the gap by 3% on average, while Abbe numbers were about a quarter too high, and absorption near the edge was often only half the measured."}, "notes": ["If p, d or f levels of Bi form a band edge, spin–orbit coupling mixes them, which can brighten a weak or forbidden transition, though not one that parity forbids.", "The onsets share the error of HSE06's gap. In our tests on 56 compounds of Tl, Pb or Bi, HSE06 without spin–orbit coupling missed the measured gap by 0.5 eV on average, and was usually too wide.", "Coordinates of k are in the reciprocal axes of the conventional cell.", "The remaining notes are on the crystal's structure and ground state.", "Without spin–orbit coupling, the gap in r²SCAN+rVV10 of a compound of Pb, Bi or Po can be far wider than the real one, as it is in PbTe and Bi₂Te₃.", "With spin–orbit coupling a gap in r²SCAN+rVV10 is usually too narrow, so it needn't be nearer the real one than the gap without."], "caution": "Some of these results are doubtful; see the notes after them.", "structure": {"cell": {"a": 6.731, "c": 28.974}, "sites": [["Rb", "3a", 0, 0, 0], ["Bi", "3b", 0, 0, 0.5], ["Zn", "6c", 0, 0, 0.2533], ["Br", "6c", 0, 0, 0.3334], ["Br", "18f", 0.0058, 0.3162, 0.8906]], "relaxed_in": "r²SCAN+rVV10", "starting_structure": "a calculated one from the Alexandria database"}, "values": {"refractive_index_at_long_wavelengths": 2.03, "electronic_permittivity": 4.12, "refractive_index_at_589_nm": 2.12, "refractive_index_at_589_nm_by_polarisation": {"across c": 2.11, "along c": 2.13}, "birefringence_at_long_wavelengths": 0.011, "birefringence_at_589_nm": 0.015, "abbe_number": 16, "onset_of_direct_absorption_at_1_per_μm_eV": 3.75, "onset_above_band_gap_eV": 0.16, "onset_of_direct_absorption_at_10_per_μm_eV": 4.05, "direct_absorption_at_589_nm_per_μm": 0, "efficiency_of_an_ideal_solar_cell_0.5_μm_thick_by_direct_absorption_percent": 0.4}, "ground_state": {"method": "r²SCAN+rVV10", "program": "dft", "energy_above_hull_meV_per_atom": 33, "magnetic_order": "none"}, "notes_on_the_results": {"notes": ["Every transition is moved up by 0.63 eV, which makes the least direct gap 3.74 eV, as in HSE06. The band gap in HSE06 is 3.59 eV, and without phonons nothing is absorbed between the two.", "The transition across r²SCAN+rVV10's least direct gap, at a point near k = (0.59, −0.19, 0.68), is weak: its Kane energy 2|p|²/m is 0.08 eV, as a mean over polarisations (0.09 across c and 0.05 along c). The first transition at that point whose mean Kane energy is 1 eV or more lies 1.10 eV higher.", "Up to 11 eV, the mean ε₂, smoothed by 0.1 eV, has peaks of 7.0 at 4.6 eV, 3.2 at 6.5 eV and 4.7 at 8.8 eV.", "Spin–orbit coupling, which is left out, narrows the least direct gap by 1.07 eV, and may move the onsets by as much. The Abbe number would be lower, with the edge so near to blue light. A solar cell's efficiency could be far from this one."]}, "run_times": {"this_property": ["HSE06 single point with band energies (12 atoms, 32 k-points, bands at 2 k-points): 30 s on 16 vCPUs (Intel Xeon).", "r²SCAN+rVV10 single point with independent-particle optics (12 atoms, 49 k-points, 118 bands, k·p interpolation between the k-points): 57 s on 4 vCPUs (Intel Xeon).", "r²SCAN+rVV10 single point with independent-particle optics (12 atoms, 49 k-points, 1 k-point for the optics, 28 empty bands): 53 s on 4 vCPUs (Intel Xeon).", "Together these used 15 vCPU-minutes."]}}